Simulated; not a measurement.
{"formula": "Mn2Co2Ni2InGa", "space_group": "P-4m2", "property": "magnetic moments under pressure", "method": {"name": "r²SCAN, from cells of slightly less and more volume with the shape and atoms relaxed, at 0 K", "program": "dft", "known_error": "In our tests of r²SCAN on three strongly magnetic metals, the net moment's fall with pressure was within 12% of the measured one in two of them, but three times too small in YFe₂, and in 29 crystals whose d ln m/d ln V was 1 or more, another meta-GGA found no magnetic order in half, and typically differed by a factor of two in the rest."}, "notes": ["The remaining notes are on the crystal's structure and ground state.", "r²SCAN puts the magnetic metals Cr, Fe and Co too low in energy beside many of their compounds, so one that has been made can seem unstable, most of all where that element is among its competing phases.", "r²SCAN can give a metal moments that are too large, or that the real one lacks, and can choose the wrong order."], "values": {"log_moment_slope_with_log_volume": 0.44, "hydrostatic_bulk_modulus_GPa": 159}, "structure": {"cell": {"a": 4.138, "c": 5.929}, "sites": [["Mn", "1a", 0, 0, 0], ["Mn", "1c", 0.5, 0.5, 0.5], ["Co", "2g", 0, 0.5, 0.2655], ["Ni", "2g", 0, 0.5, 0.7345], ["In", "1b", 0.5, 0.5, 0], ["Ga", "1d", 0, 0, 0.5]], "relaxed_in": "r²SCAN", "starting_structure": "a calculated one from the Open Quantum Materials Database"}, "ground_state": {"method": "r²SCAN", "program": "dft", "energy_above_hull_meV_per_atom": 41, "magnetic_order": "ferromagnetic"}, "notes_on_the_results": {"notes": ["With 2% less and more volume (steps of 0.02 in ln V), and the shape and atoms relaxed, in the same magnetic order, the pressure changes by +3.34 and −3.02 GPa, which is a bulk modulus of 159 GPa. Each 1% of volume changes a by 0.33% and c by 0.34%.", "The integral of the spin density's size, which is 1.49 μB per atom, changes by −0.89% when squeezed and by +0.88% when stretched, so d ln m/d ln V is 0.44. The net moment changes by −0.059 and +0.057 μB per formula unit."]}, "run_times": {"this_property": ["r²SCAN relaxation in a fixed cell, 5 runs (8 atoms, 864 k-points, spin-polarised): from 19 s to 47 s (both of those: 4 steps) on 16 vCPUs, summing to 2.3 min."]}}